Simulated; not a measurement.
{"formula": "ZnGe(PO4)2", "space_group": "C2/m", "property": "infrared spectrum", "method": {"name": "r²SCAN, from the harmonic vibrations at Γ and the Born charges", "program": "dft", "known_error": "In our tests of r²SCAN on 200 measured infrared and Raman lines of 41 crystals, half of the frequencies were within 1.6% and nine in ten within 7%, soft ones worst, but no intensity was compared with a measurement."}, "notes": ["By symmetry, the optical modes are 9Ag + 6Bg, seen in Raman spectra alone; and 7Au + 11Bu, seen in infrared spectra alone.", "Only a few kinds of bond are examined in naming a mode's motion, so it may also stretch others.", "The lines are at their harmonic, transverse frequencies. Stability away from Γ wasn't calculated. Intensities are areas, averaged over directions and for a mole of the formula as it's written. A relative one has the largest as 100, and is null where symmetry forbids the line. Brackets give the direction of the field that is absorbed. Only the main shares of the kinetic energy are given.", "The remaining notes are on the crystal's structure and ground state.", "The gap in r²SCAN is typically 20 to 30% too narrow, by our tests."], "values": {"infrared_active_lines": 18, "strongest_line_cm-1": 918, "its_intensity_km_per_mol": 2425, "total_intensity_km_per_mol": 9282, "highest_polar_longitudinal_frequency_cm-1": 1248, "lines": [{"frequency_cm-1": 56, "symmetry": "Au (∥ b)", "relative_intensity": 3, "raman_active": false, "kinetic_energy": "Zn 78%"}, {"frequency_cm-1": 103, "symmetry": "Bu (⊥ b)", "relative_intensity": 10, "raman_active": false, "kinetic_energy": "Zn 73%, O 16%"}, {"frequency_cm-1": 180, "symmetry": "Bg", "relative_intensity": null, "raman_active": true, "kinetic_energy": "O 96%", "motion": "turns PO₄ groups"}, {"frequency_cm-1": 189, "symmetry": "Bu (⊥ b)", "relative_intensity": 3, "raman_active": false, "kinetic_energy": "Zn 40%, O 37%, Ge 22%"}, {"frequency_cm-1": 194, "symmetry": "Au (∥ b)", "relative_intensity": 3, "raman_active": false, "kinetic_energy": "O 91%", "motion": "turns PO₄ groups"}, {"frequency_cm-1": 207, "symmetry": "Ag", "relative_intensity": null, "raman_active": true, "kinetic_energy": "O 69%, P 31%", "motion": "shifts PO₄ groups"}, {"frequency_cm-1": 265, "symmetry": "Au (∥ b)", "relative_intensity": 10, "raman_active": false, "kinetic_energy": "O 88%", "motion": "turns PO₄ groups"}, {"frequency_cm-1": 269, "symmetry": "Bg", "relative_intensity": null, "raman_active": true, "kinetic_energy": "O 74%, P 26%", "motion": "shifts PO₄ groups"}, {"frequency_cm-1": 291, "symmetry": "Au (∥ b)", "relative_intensity": 25, "raman_active": false, "kinetic_energy": "O 61%, Ge 38%"}, {"frequency_cm-1": 295, "symmetry": "Ag", "relative_intensity": null, "raman_active": true, "kinetic_energy": "O 73%, P 27%", "motion": "shifts PO₄ groups"}, {"frequency_cm-1": 297, "symmetry": "Bu (⊥ b)", "relative_intensity": 8, "raman_active": false, "kinetic_energy": "Ge 66%, O 18%"}, {"frequency_cm-1": 338, "symmetry": "Bg", "relative_intensity": null, "raman_active": true, "kinetic_energy": "O 100%", "motion": "turns PO₄ groups"}, {"frequency_cm-1": 368, "symmetry": "Bu (⊥ b)", "relative_intensity": 13, "raman_active": false, "kinetic_energy": "O 64%, Zn 22%"}, {"frequency_cm-1": 437, "symmetry": "Ag", "relative_intensity": null, "raman_active": true, "kinetic_energy": "O 93%", "motion": "turns PO₄ groups"}, {"frequency_cm-1": 444, "symmetry": "Bu (⊥ b)", "relative_intensity": 15, "raman_active": false, "kinetic_energy": "O 52%, Ge 42%"}, {"frequency_cm-1": 463, "symmetry": "Ag", "relative_intensity": null, "raman_active": true, "kinetic_energy": "O 94%", "motion": "bends PO₄ groups"}, {"frequency_cm-1": 482, "symmetry": "Au (∥ b)", "relative_intensity": 2, "raman_active": false, "kinetic_energy": "O 96%", "motion": "bends PO₄ groups"}, {"frequency_cm-1": 489, "symmetry": "Bg", "relative_intensity": null, "raman_active": true, "kinetic_energy": "O 98%", "motion": "bends PO₄ groups"}, {"frequency_cm-1": 506, "symmetry": "Bu (⊥ b)", "relative_intensity": 9, "raman_active": false, "kinetic_energy": "O 79%", "motion": "bends PO₄ groups"}, {"frequency_cm-1": 545, "symmetry": "Au (∥ b)", "relative_intensity": 1, "raman_active": false, "kinetic_energy": "O 57%, P 34%", "motion": "bends PO₄ groups"}, {"frequency_cm-1": 551, "symmetry": "Bu (⊥ b)", "relative_intensity": 13, "raman_active": false, "kinetic_energy": "O 66%, P 32%", "motion": "bends PO₄ groups"}, {"frequency_cm-1": 552, "symmetry": "Ag", "relative_intensity": null, "raman_active": true, "kinetic_energy": "O 70%, P 30%", "motion": "bends PO₄ groups"}, {"frequency_cm-1": 555, "symmetry": "Bg", "relative_intensity": null, "raman_active": true, "kinetic_energy": "O 71%, P 29%", "motion": "bends PO₄ groups"}, {"frequency_cm-1": 675, "symmetry": "Bu (⊥ b)", "relative_intensity": 17, "raman_active": false, "kinetic_energy": "O 63%, P 30%", "motion": "bends PO₄ groups"}, {"frequency_cm-1": 676, "symmetry": "Ag", "relative_intensity": null, "raman_active": true, "kinetic_energy": "O 81%, P 19%", "motion": "bends PO₄ groups"}, {"frequency_cm-1": 889, "symmetry": "Bg", "relative_intensity": null, "raman_active": true, "kinetic_energy": "O 62%, P 38%", "motion": "stretches P–O antisymmetrically"}, {"frequency_cm-1": 918, "symmetry": "Au (∥ b)", "relative_intensity": 100, "raman_active": false, "kinetic_energy": "O 59%, P 41%", "motion": "stretches P–O antisymmetrically"}, {"frequency_cm-1": 951, "symmetry": "Ag", "relative_intensity": null, "raman_active": true, "kinetic_energy": "O 71%, P 29%", "motion": "stretches P–O antisymmetrically"}, {"frequency_cm-1": 959, "symmetry": "Bu (⊥ b)", "relative_intensity": 32, "raman_active": false, "kinetic_energy": "O 84%, P 16%", "motion": "stretches P–O"}, {"frequency_cm-1": 1045, "symmetry": "Ag", "relative_intensity": null, "raman_active": true, "kinetic_energy": "O 90%", "motion": "stretches P–O"}, {"frequency_cm-1": 1068, "symmetry": "Bu (⊥ b)", "relative_intensity": 62, "raman_active": false, "kinetic_energy": "O 79%, P 20%", "motion": "stretches P–O"}, {"frequency_cm-1": 1157, "symmetry": "Bu (⊥ b)", "relative_intensity": 58, "raman_active": false, "kinetic_energy": "O 65%, P 35%", "motion": "stretches P–O antisymmetrically"}, {"frequency_cm-1": 1201, "symmetry": "Ag", "relative_intensity": null, "raman_active": true, "kinetic_energy": "O 59%, P 41%", "motion": "stretches P–O antisymmetrically"}]}, "structure": {"cell": {"a": 7.712, "b": 5.146, "c": 6.493, "beta": 93.41}, "sites": [["Zn", "2a", 0, 0, 0], ["Ge", "2c", 0, 0, 0.5], ["P", "4i", 0.3428, 0, 0.2716], ["O", "4i", 0.2322, 0, 0.4594], ["O", "4i", 0.2429, 0, 0.0668], ["O", "8j", 0.0374, 0.2541, 0.7135]], "relaxed_in": "r²SCAN", "starting_structure": "a calculated one, made by putting other elements into a structure from the Materials Project or the Crystallography Open Database and relaxing it with the learned potential PET-OMat"}, "ground_state": {"method": "r²SCAN", "program": "dft", "energy_above_hull_meV_per_atom": 23, "magnetic_order": "none"}, "notes_on_the_results": {"notes": ["The Born charges, as means over directions and each element's atoms, are 2.41 for Zn, 4.25 for Ge, 3.78 for P and −1.78 for O. A line's dipole needn't follow from the mean Born charges, since their principal values run from −3.10 to −1.07 for O."]}, "run_times": {"this_property": ["r²SCAN DFPT Γ-point phonons, permittivity and Born charges with their ground state (12 atoms, 75 k-points, further k-points of its own for the field's response): 23 s on 16 vCPUs (AMD EPYC)."]}}